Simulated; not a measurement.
{"formula": "SrCoP", "space_group": "P4/nmm", "property": "magnetic ground state among collinear orders", "method": {"name": "r²SCAN+rVV10", "program": "dft", "known_error": "On metals of V to Ni other than oxides and halides in our tests, it told rightly whether a magnet has a net moment or is an antiferromagnet in 82 of 96, made strong magnets' net moments 14% too large on average, and gave moments to 13 of 22 that have no magnetic order. Its competing phases and elements may have used one too. Put on one zero, their energies agreed within 0.13 meV per atom in nine of ten, but about one magnetic run in fifty ended in another state."}, "notes": ["The moments are spins alone, and a site's is that within a sphere whose radius is about 0.4 of its atom's shortest bond.", "The polarisation is averaged over about 0.1 eV.", "Moments that are too large can reverse the polarisation's sign, as they do in iron.", "r²SCAN puts the magnetic metals Cr, Fe and Co too low in energy beside many of their compounds, so one that has been made can seem unstable, most of all where that element is among its competing phases.", "In our tests, without rVV10, r²SCAN made most magnetic metals' net moments too large, a few by over half. A weak moment can be several times too large, and even a large one may not be real."], "caution": "Some of these results are doubtful; see the notes after them.", "values": {"magnetic_order": "ferromagnetic", "kind_of_order_is_decided_in_this_method": false, "net_moment_μB_per_formula_unit": 0.54, "magnetisation_T": 0.096, "site_moments_μB": {"Co": 0.6}, "spin_polarisation_at_fermi_level_percent": 35, "list_of_orders": [{"order": "parallel spins", "energy_meV_per_magnetic_atom": 0}, {"order": "spins opposed in none of the Co–Co pairs at 2.69 Å and all at 8.94 Å", "energy_meV_per_magnetic_atom": 1.8}, {"order": "spins opposed in half of the Co–Co pairs at 2.69 Å and none at 8.94 Å", "energy_meV_per_magnetic_atom": 34}, {"order": "spins opposed in half of the Co–Co pairs at 2.69 Å and all at 8.94 Å", "energy_meV_per_magnetic_atom": 36}, {"order": "spins opposed in all of the Co–Co pairs at 2.69 Å and none at 8.94 Å (0.2 μB on Co)", "energy_meV_per_magnetic_atom": 93}]}, "structure": {"origin_choice": 2, "cell": {"a": 3.812, "c": 8.933}, "sites": [["Sr", "2c", 0.25, 0.25, 0.2941], ["Co", "2a", 0.75, 0.25, 0], ["P", "2c", 0.25, 0.25, 0.8744]], "relaxed_in": "r²SCAN+rVV10", "starting_structure": "a calculated one from the Alexandria database"}, "ground_state": {"method": "r²SCAN+rVV10", "program": "dft", "energy_above_hull_meV_per_atom": 79}, "notes_on_the_results": {"notes": ["By their coarse meshes of k-points, the list's energies can be several meV off.", "An estimate puts this formula's other structure higher. It rests on a stored DFT result in the DFT code's r²SCAN, shifted by a fit to the scale of the DFT code's r²SCAN+rVV10. Only the shift depends on a structure that a learned potential relaxed.", "The magnetic order is undecided, since the lowest states are too close to rank with confidence. One of them has opposed spins and no net moment, and the values are for another.", "This is the lowest state found from 12 collinear starts. The list's distances and energies, per Co, are from rougher runs with fewer k-points, on the structure relaxed from parallel spins. With the two compared states relaxed and with the full k-points, the best other state lies 0.6 meV per Co higher. The list leaves out further states, from +43 up."]}}